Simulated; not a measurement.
{"formula": "Ac2MgN2I2", "space_group": "I4/mmm", "property": "spin–orbit splittings at the band edges", "method": {"name": "r²SCAN with spin–orbit coupling", "program": "dft", "known_error": "In our tests on 11 semiconductors with no atom heavier than tellurium, r²SCAN's split-off energies were typically 5% under the measured ones (in Carrier and Wei, arXiv:cond-mat/0403409), while its gaps are usually too narrow, and its spin splittings have had only one test against measurement (Sakano et al., arXiv:1205.3005)."}, "notes": ["The bands, and so the gap, were made self-consistent with spin–orbit coupling, with no atom moved.", "The crystal has an inversion, which with time reversal keeps every level twofold, so no band's spins are split.", "Coordinates of k are in the reciprocal axes of the conventional cell."], "caution": "The crystal's structure or ground state is in some doubt; see the notes after the results.", "values": {"r²SCAN_gap_without_the_coupling_eV": 0.88, "r²SCAN_gap_with_the_coupling_eV": 0.9, "valence_top_at": "near k = (0.5, 0.5, 0.48)", "conduction_bottom_at": "zone-boundary point k = (0, 0, 1)", "valence_spin_splitting_meV": 0, "valence_spin_splitting_coefficient_α_eV_Å": 0, "conduction_spin_splitting_meV": 0, "conduction_spin_splitting_coefficient_α_eV_Å": 0}, "structure": {"cell": {"a": 4.273, "c": 19.506}, "sites": [["Mg", "2a", 0, 0, 0], ["Ac", "4e", 0, 0, 0.418], ["N", "4c", 0, 0.5, 0], ["I", "4e", 0, 0, 0.1758]], "relaxed_in": "r²SCAN+rVV10", "starting_structure": "a calculated one from the Alexandria database"}, "ground_state": {"method": "r²SCAN+rVV10", "program": "dft", "energy_above_hull_meV_per_atom": 0, "magnetic_order": "none"}, "notes_on_the_results": {"notes": ["Without the coupling, neither edge is a threefold level that lies clear of the other bands, so no split-off energy is given.", "The remaining notes are on the crystal's structure and ground state.", "At its size, the gap in r²SCAN+rVV10 is typically 20 to 40% too narrow, by our tests, and can be under half the real one."]}, "run_times": {"this_property": ["r²SCAN single point, 2 runs (7 atoms): 7 s (64 k-points) and 10 s (243 k-points) on 4 vCPUs (AMD EPYC).", "r²SCAN single point with band energies, 2 runs (7 atoms, 64 k-points): 8 s (bands at 10 k-points) and 12 s (bands at 56 k-points) on 4 vCPUs (AMD EPYC).", "r²SCAN+SOC single point with band energies (7 atoms, 64 k-points, with a search for the band edges over many further k-points): 51 s on 16 vCPUs (AMD EPYC).", "Together these used 16 vCPU-minutes."]}}